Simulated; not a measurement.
{"formula": "ZnIn2TeS3", "space_group": "P2/m", "property": "refractive index and optical absorption", "method": {"name": "r²SCAN+rVV10 by independent particles, moved to HSE06's gap, without excitons, local fields, phonons or spin–orbit coupling", "program": "dft", "known_error": "In our tests on 54 crystals with direct gaps over 1.2 eV, it missed the refractive index measured below the gap by 3% on average, while Abbe numbers were about a quarter too high, and absorption near the edge was often only half the measured."}, "notes": ["Local fields would lower the index and the absorption most for light polarised perpendicular to its layers. In our tests on four layered semiconductors, that index less the one within the layers was 0.2 to 0.6 too high, so a large birefringence may be half the real one, and a small one many times too small or of the wrong sign. If p, d or f levels of Te form a band edge, spin–orbit coupling mixes them, which can shrink the spread between polarisations.", "The onsets share the error of HSE06's gap. In our tests on 150 semiconductors to which it gave 1 to 4 eV, HSE06 missed the measured gap by 0.3 eV on average, and was up to about 1 eV too narrow in ionic ones.", "The remaining notes are on the crystal's structure and ground state.", "The gap in r²SCAN+rVV10 is typically 20 to 30% too narrow, by our tests.", "With spin–orbit coupling a gap in r²SCAN+rVV10 is usually too narrow, so it needn't be nearer the real one than the gap without."], "caution": "Some of these results are doubtful; see the notes after them.", "structure": {"cell": {"a": 6.845, "b": 4.012, "c": 13.492, "beta": 106.49}, "sites": [["Zn", "2m", 0.1824, 0, 0.7156], ["In", "1a", 0, 0, 0], ["In", "1e", 0.5, 0.5, 0], ["In", "2n", 0.3492, 0.5, 0.3003], ["Te", "2m", 0.2031, 0, 0.3965], ["S", "2m", 0.2736, 0, 0.898], ["S", "2n", 0.2227, 0.5, 0.1046], ["S", "2n", 0.2825, 0.5, 0.6571]], "relaxed_in": "r²SCAN+rVV10", "starting_structure": "a calculated one, made by putting other elements into a structure from the Materials Project or the Crystallography Open Database and relaxing it with the learned potential PET-OMat"}, "values": {"refractive_index_at_long_wavelengths": 2.59, "electronic_permittivity": 6.71, "refractive_index_at_589_nm": 2.84, "refractive_index_at_589_nm_by_polarisation": {"along b": 2.82, "at 39° from a": 2.83, "at 22° from c": 2.87}, "birefringence_at_long_wavelengths": 0.074, "birefringence_at_589_nm": 0.053, "abbe_number": null, "onset_of_direct_absorption_at_1_per_μm_eV": 1.92, "onset_above_band_gap_eV": 0.27, "onset_of_direct_absorption_at_10_per_μm_eV": 2.99, "direct_absorption_at_589_nm_per_μm": 1.5, "efficiency_of_an_ideal_solar_cell_0.5_μm_thick_by_direct_absorption_percent": 21.7}, "ground_state": {"method": "r²SCAN+rVV10", "program": "dft", "energy_above_hull_meV_per_atom": 44, "magnetic_order": "none"}, "notes_on_the_results": {"notes": ["Every transition is moved up by 0.38 eV, which makes the least direct gap 1.65 eV, as in HSE06. That is also its band gap.", "The transition across r²SCAN+rVV10's least direct gap, at Γ, is allowed: its Kane energy 2|p|²/m is 1.13 eV, as a mean over polarisations. That is summed over the 2 transitions within about 0.03 eV of the lowest.", "Some polarisation reaches 1 per μm at 1.71 eV, and at 2.18 eV all of them do, a spread of 0.47 eV. The first polarisation lies along b and the last at 22° from c, 90° apart.", "Up to 9 eV, the mean ε₂, smoothed by 0.1 eV, has a peak of 11 at 5.3 eV.", "Light of 589 nm lies above the direct gap, so the index there is the real part of a complex one, which we haven't tested and which can change fast with the wavelength. The mean index rises by 0.1370 from 656 to 486 nm, for an Abbe number of 13.5, which doesn't count, since the crystal absorbs at or near those wavelengths.", "Sunlight (AM1.5G) offers 24.1 mA/cm² above the band gap of 1.65 eV, of which a film 500 nm thick on a mirror, with no reflection at its front, absorbs 17.6. With only the radiative loss of a perfect absorber with that gap, a film's efficiency would be 21.7%.", "Spin–orbit coupling, which is left out, narrows the least direct gap by 0.12 eV, and may move the onsets by as much.", "The remaining notes are on the crystal's structure and ground state.", "The crystal's relaxation moved far from the starting structure."]}, "run_times": {"this_property": ["HSE06 single point with band energies (14 atoms, 40 k-points, bands at 4 k-points): 29 s on 16 vCPUs (AMD EPYC).", "r²SCAN+rVV10 single point with independent-particle optics (14 atoms, 60 k-points, 30-point k-mesh for the optics, 137 bands, k·p interpolation between the k-points): 66 s on 4 vCPUs (AMD EPYC).", "r²SCAN+rVV10 single point with independent-particle optics (14 atoms, 60 k-points, 1 k-point for the optics, 22 empty bands): 41 s on 4 vCPUs (AMD EPYC).", "Together these used 15 vCPU-minutes."]}}